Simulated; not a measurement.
{"formula": "CdSiP2", "space_group": "I-42d", "property": "surface energy and band edges", "of": {"face": "(1 0 1)", "termination": "half a plane of P, with Cd at 0.63 Å beneath it as cut"}, "method": {"name": "r²SCAN on a slab", "program": "dft"}, "notes": ["The cut leaves half of one plane on each side, and a face that ends in a whole plane can have very different values.", "The cut breaks 8.8 Cd–P (2.57 Å) and 2.9 Si–P (2.26 Å) bonds per nm², for the two new faces together.", "The slab is bare and stoichiometric. A learned potential (PET-OMat) chose its cut and starting positions, from which r²SCAN relaxed it.", "The remaining notes are on the crystal's structure and ground state.", "The gap in r²SCAN is typically 20 to 30% too narrow, by our tests."], "caution": "Some of these results are doubtful; see the notes after them.", "values": {"surface_energy_J_per_m2": null, "ionisation_energy_eV": null, "electron_affinity_eV": null}, "structure": {"cell": {"a": 5.696, "c": 10.476}, "sites": [["Cd", "4a", 0, 0, 0], ["Si", "4b", 0, 0, 0.5], ["P", "8d", 0.2963, 0.25, 0.125]], "relaxed_in": "r²SCAN", "starting_structure": "a calculated one from the Open Quantum Materials Database", "slab": {"atoms": 48, "thickness_A": 15.0, "surface_cell": {"a": 5.7, "b": 11.92, "gamma": 90.0}}}, "ground_state": {"method": "r²SCAN", "program": "dft", "energy_above_hull_meV_per_atom": 0, "magnetic_order": "none"}, "notes_on_the_results": {"notes": ["More than 3.5 Å below the face, neighbouring atoms move 0.5 Å against each other as the slab relaxes, so it may no longer be a piece of this crystal. So its figures are unreliable, and none is given as a value."], "on_the_method": {"known_error": "None applies, since it gives no value."}}, "run_times": {"this_property": ["The learned potential PET-OMat, first guess at the structure, which DFT may not use (8 atoms): 8 s on 4 vCPUs (Intel Xeon).", "The learned potential PET-OMat, screening and relaxations of candidate slabs, 3 runs (at most 128 atoms): from 59 s (1 face) to 6.6 min (13 faces) on 16 vCPUs (AMD EPYC), summing to 8.7 min.", "r²SCAN relaxation in a fixed cell, 5 runs (cell with vacuum): from 21 s (24 atoms, 9 k-points, 3 steps) to 4.3 min (48 atoms, 6 k-points, 8 steps) on 16 vCPUs, summing to 9.6 min.", "r²SCAN single point, 5 runs: from 7 s (16 atoms, 45 k-points) to 45 s (24 atoms, 16 k-points, cell with vacuum) on 4 vCPUs (AMD EPYC), summing to 82 s.", "r²SCAN single point, 9 runs: from 13 s (16 atoms, 105 k-points) to 8.0 min (64 atoms, 49 k-points, cell with vacuum) on 16 vCPUs, summing to 13 min.", "r²SCAN single point with band energies, 2 runs (cell with vacuum): 53 s (40 atoms, 16 k-points, bands at 20 k-points) and 2.8 min (64 atoms, 15 k-points, bands at 18 k-points) on 16 vCPUs (AMD EPYC).", "r²SCAN single point with band energies (8 atoms, 75 k-points, bands at 1 k-point): 3 s on 4 vCPUs (AMD EPYC).", "HSE06 single point with band energies (8 atoms, 75 k-points, bands at 3 k-points): 20 s on 16 vCPUs (AMD EPYC).", "HSE06 single point, 2 runs (cell with vacuum): 67 s (24 atoms, 4 k-points) and 12 min (48 atoms, 6 k-points) on 16 vCPUs (AMD EPYC).", "Together these used 13 vCPU-hours.", "These runs were for 4 cuts of its faces together."]}}